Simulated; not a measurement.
{"formula": "Zr3Ni5", "space_group": "P4/mmm", "property": "orbital make-up of the electronic states", "method": {"name": "r²SCAN, with Löwdin's projections of the states", "program": "our DFT code", "known_error": "In our tests on 61 crystals, our DFT code and VASP agreed within 0.05 eV on a centre and 1 point on a share nine times in ten, but another choice of orbitals often changes a share by 10 to 60% of itself, and typically moves a centre by 0.1 eV, or by 0.3 for an early metal's d and 0.7 for a metal's p."}, "notes": ["Our DFT code projects the states on free atoms' orbitals, made orthogonal by Löwdin's method, and our own script averages over energy, so counts and shares are approximate.", "A shell's centre is the mean energy of the middle 80% of its filled states, over all its element's atoms, and its marks are the means around their 10% and 90% points. Its count includes its share of the bonds, so a formally empty shell has one too.", "Energies are from the Fermi level, and states are counted down to −12 eV, or −17 for Zr 4d. A shell may have gaps between its marks, so its centre is a mean and needn't be a level. Weight in a distant band can pull a mark far out, and the centre too.", "Densities of states are of both spins, and are converged to about 5%, except beside narrow peaks and in dips. Those at the Fermi level are averaged over about 0.1 eV, so beside a steep edge they take in its tail.", "The rest of the states lies in shells that aren't named, such as most elements' outer s, or in no orbital, as between the atoms. Most metals' empty p shells aren't projected on, so their neighbours' counts and shares take in part of that weight."], "caution": "The crystal's structure or ground state is in some doubt; see the notes after the results.", "values": {"filled_shells": {"Zr 4d": {"electrons_per_atom": 3.2, "centre_eV": -2.45, "lower_mark_eV": -4.2, "upper_mark_eV": -0.5}, "Ni 3d": {"electrons_per_atom": 8.8, "centre_eV": -1.87, "lower_mark_eV": -3.1, "upper_mark_eV": -0.8}}, "states_at_the_fermi_level_per_eV_per_atom": 0.56, "mean_states_per_eV_per_atom_in_ranges_from_the_fermi_level": {"−1.5 to 0 eV": 1.66, "−0.3 to 0 eV": 0.71, "0 to 0.3 eV": 0.42, "0 to 1.5 eV": 0.56}, "shares_at_the_fermi_level_percent": {"Zr 4d": 39, "Ni 3d": 38, "the rest": 23}, "states_at_the_fermi_level_per_eV_per_atom_of_its_element": {"Zr 4d": 0.58, "Ni 3d": 0.35}}, "structure": {"cell": {"a": 3.274, "c": 11.021}, "sites": [["Zr", "1a", 0, 0, 0], ["Zr", "2h", 0.5, 0.5, 0.3575], ["Ni", "1b", 0, 0, 0.5], ["Ni", "2g", 0, 0, 0.2449], ["Ni", "2h", 0.5, 0.5, 0.1231]], "relaxed_in": "r²SCAN", "starting_structure": "a calculated one from the Open Quantum Materials Database"}, "ground_state": {"method": "r²SCAN", "program": "our DFT code", "energy_above_hull_meV_per_atom": 102, "magnetic_order": "antiferromagnetic", "kind_of_order_is_decided_in_this_method": false}, "notes_on_the_results": {"notes": ["Within 1.5 eV of the Fermi level the density of states, per eV and atom and averaged over about 0.1 eV, is highest (3.15) at −0.95 eV. It stays above half of that from −2.98 to −0.68 eV, which reaches beyond those 1.5 eV. Within 1.5 eV of the Fermi level it is lowest (0.40) at +0.20 eV.", "The remaining notes are on the crystal's structure and ground state.", "Another structure of this formula, one from Alexandria in space group Cmcm, lies 68 meV per atom below the crystal.", "The magnetic order is undecided, since the lowest states are too close to rank with confidence. Only some starts reach its moments, and DFT often gives such a metal moments that the real one lacks, so this one's may not be real."]}, "run_times": {"this_property": ["Our DFT code, r²SCAN single point with density of states (16 atoms, 256 k-points, 1,176-point k-mesh for the density of states, spin-polarised): 62 s on 16 vCPUs (Intel Xeon)."]}}